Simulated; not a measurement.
{"formula": "CaCu8Zn4", "space_group": "I4/mmm", "property": "electric field gradients and quadrupole couplings", "method": {"name": "r²SCAN", "program": "dft", "known_error": "In our tests on 74 crystals, 83 quadrupole couplings of various elements lay typically 10% from the measured ones, and within 25% four times in five, though small ones can be far off."}, "notes": ["The gradients are for atoms at rest. Vzz is the tensor's principal value of largest size. A coupling is the size of eQVzz/h, for the isotope's tabulated quadrupole moment Q (Stone, IAEA, INDC(NDS)-0833, 2021). A site's number counts its element's sites in the structure's order."], "caution": "Some of these results are doubtful; see the notes after them.", "structure": {"cell": {"a": 8.537, "c": 4.872}, "sites": [["Ca", "2a", 0, 0, 0], ["Cu", "8i", 0.3573, 0, 0], ["Cu", "8j", 0.2729, 0.5, 0], ["Zn", "8f", 0.25, 0.25, 0.25]], "relaxed_in": "r²SCAN", "starting_structure": "a calculated one from the Alexandria database"}, "values": {"sites": {"Ca": {"Vzz_1e21_V_per_m2": 0.63, "asymmetry": 0.0, "isotope": "43Ca", "quadrupole_coupling_size_MHz": 0.622, "highest_NQR_line_MHz": 0.133}, "Cu1": {"Vzz_1e21_V_per_m2": 1.25, "asymmetry": 0.9, "Vzz_axis": "at right angles to c (towards a neighbouring Cu)", "isotope": "63Cu", "quadrupole_coupling_size_MHz": 6.64, "highest_NQR_line_MHz": 3.74}, "Cu2": {"Vzz_1e21_V_per_m2": -1.99, "asymmetry": 0.24, "Vzz_axis": "at right angles to c", "isotope": "63Cu", "quadrupole_coupling_size_MHz": 10.6, "highest_NQR_line_MHz": 5.34}, "Zn": {"Vzz_1e21_V_per_m2": -3.06, "asymmetry": 0.94, "isotope": "67Zn", "quadrupole_coupling_size_MHz": 9.03, "highest_NQR_line_MHz": 2.41}}}, "ground_state": {"method": "r²SCAN", "program": "dft", "energy_above_hull_meV_per_atom": 45, "magnetic_order": "none"}, "notes_on_the_results": {"notes": ["At Cu1, a coarser mesh of k-points changes the gradient by 7%.", "By Löwdin's projections, Cu1's d orbitals hold 9.81 electrons, and dxy + dx²−y² − (dxz + dyz)/2 − dz² is 0.00, with z along the axis of Vzz; Cu2's d orbitals hold 9.81 electrons, and dxy + dx²−y² − (dxz + dyz)/2 − dz² is +0.02, with z along the axis of Vzz. These counts move charge from anions to cations, so they compare only between sites with like neighbours, and to about 0.03 electron. A positive imbalance makes Vzz more positive, but uneven p orbitals, which aren't counted, often outweigh it.", "At Ca and Zn, a coarser mesh of k-points may change the gradient by up to a quarter, or by 0.04 × 10²¹ V/m² where it is small.", "Where the asymmetry is near 1, Vzz's sign and axis say little."]}, "run_times": {"this_property": ["r²SCAN single point with electric field gradients (13 atoms, 1,215 k-points): 12 s on 16 vCPUs (AMD EPYC).", "r²SCAN single point with electric field gradients (13 atoms, 500 k-points): 49 s on 4 vCPUs (Intel Xeon).", "r²SCAN single point (13 atoms, 500 k-points): 73 s on 4 vCPUs (Intel Xeon).", "Together these used 11 vCPU-minutes."]}}